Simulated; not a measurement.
{"formula": "BeTe", "space_group": "R-3m", "property": "band gap", "method": {"name": "HSE06, without phonons or spin–orbit coupling, but for the values that name the coupling", "program": "dft", "known_error": "In our tests on 150 semiconductors to which it gave 1 to 4 eV, HSE06 missed the measured gap by 0.3 eV on average, and was up to about 1 eV too narrow in ionic ones."}, "notes": ["The change that spin–orbit coupling makes to the gap is from HSE06 made self-consistent with it.", "In our tests on 16 gaps under 4 eV, HSE06 with the coupling was 0.2 eV narrower than measured on average, and it can be 1 eV narrower in an ionic crystal.", "Coordinates of k are in the reciprocal axes of the conventional cell."], "structure": {"cell": {"a": 3.953, "c": 20.874}, "sites": [["Be", "6c", 0, 0, 0.1279], ["Te", "6c", 0, 0, 0.2485]], "relaxed_in": "r²SCAN+rVV10", "starting_structure": "a calculated one from the Alexandria database"}, "values": {"band_gap_eV": 2.54, "gap_type": "indirect", "valence_top_at": "Γ", "conduction_bottom_at": "zone-boundary point k = (0, 0.5, 1)", "least_direct_gap_eV": 3.47, "least_direct_gap_at": "Γ", "band_gap_with_spin_orbit_eV": 2.21, "least_direct_gap_with_spin_orbit_eV": 3.14}, "measured": ["Measured on BeTe (zincblende, F-43m): band gap 2.7 eV.", "Measured on BeTe (F-43m): band gap 2.8 eV (indirect).", "Measured on BeTe (zinc blende, F-43m): smallest direct gap 4.1 eV (300 K, optical reflection).", "Measured on BeTe (F-43m): smallest direct gap 4.2 eV."], "ground_state": {"method": "r²SCAN+rVV10", "program": "dft", "energy_above_hull_meV_per_atom": 109, "band_gap_eV": 2.19, "band_gap_with_spin_orbit_eV": 1.88, "magnetic_order": "none"}, "notes_on_the_results": {"notes": ["The remaining notes are on the crystal's structure and ground state.", "The crystal lies 109 meV per atom above another structure of this formula, one from the Materials Project in space group F-43m."]}, "run_times": {"this_property": ["HSE06 single point with band energies, 2 runs (4 atoms): 5 s (49 k-points, bands at 1 k-point) and 8 s (108 k-points, bands at 5 k-points) on 16 vCPUs (AMD EPYC).", "HSE06+SOC single point with band energies (4 atoms, 49 k-points, bands at 1 k-point): 20 s on 16 vCPUs (AMD EPYC).", "Together these used 8.8 vCPU-minutes."]}}